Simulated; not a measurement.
{"fragment": "Al(CH3CH(CH2)CH3)I2", "formula": "AlC4H9I2", "abbreviations": {"CH3CH(CH2)CH3": "isobutyl, C4H9"}, "face": "Al₃Ti(110)", "about": "Part of a network of reactions for the thermal atomic layer deposition of Al3Ti on itself. The slab was cut from the crystal at rev-vdW-DF2's lattice (a = 3.833, c = 8.610 Å), and is 8.1 Å thick, with its lowest 57% of atoms held and Al outermost. In rev-vdW-DF2 it had the lowest surface energy of 23 endings of 9 low-index faces that aren't polar, each in its smallest cell, at chemical potentials midway between those of the film's equilibria with its two neighbouring solids. In rev-vdW-DF2's tests of this slab with Cl, CO and an adatom, a finer k-mesh than the energies' moved an energy of adsorption by up to 0.03 eV (1.9%), a wider cell (where the site was the same) by 0.007 eV (0.5%), and more held layers by 0.07 eV (4.5%), where the percentages are of those energies' mean size.", "method": "Plane-wave PAW DFT. rev-vdW-DF2 made the structures and vibrations, from starts that learned potentials proposed, and r²SCAN+rVV10, optB88-vdW and RPBE are single points on those structures. optB88-vdW is close kin to rev-vdW-DF2, so their agreement shows little, and RPBE has no dispersion, so it binds large fragments too weakly. A star marks what is adsorbed. Each fragment is alone in its cell on a clean face, where a film that grows is crowded and rough. Energies are electronic, with no zero-point energy unless they say so. The slab is Al66Ti18, with its lowest 48 atoms held, in a cell of 1.40 nm² by 27.5 Å, with a dipole correction. Its k-mesh is 2×2 shifted for structures and 3×3 shifted for energies, which are extrapolated from a Gaussian smearing of 0.2 eV. Each energy had a search for lower electronic states. rev-vdW-DF2's also tested for a magnet, and the other methods have spin only where it found one. Free molecules and solids were relaxed in rev-vdW-DF2 too, in cells and meshes of their own, and each method has one cutoff for them and the slab. Atoms count as bonded within 1.22 times the sum of their covalent radii plus 0.1 Å, and hollows of different stacking aren't told apart. Wavenumbers are with the slab held still, so by the reduced mass the stretch of a bond to one of its atoms is too low, by up to about half where that atom is much the lighter.", "search": "The learned potential PET-MAD relaxed 112 starts, which were made by docking it at random sites. It then tried 96 changes to the lowest. Another learned potential relaxed 144 more starts. DFT relaxed 5 of the proposed structures.", "known_errors": ["Against 9 binding energies of H, O and small molecules on Ru, Rh and Ir, derived from measurements, the mean absolute error was 0.33 eV (29% of the mean size) in rev-vdW-DF2, 0.49 (43%) in r²SCAN+rVV10, 0.33 (29%) in optB88-vdW and 0.29 (25%) in RPBE. In rev-vdW-DF2, all of them were too strong. RPBE's error is mostly that of NH₃ and two alkanes, which it binds too weakly or not at all. In rev-vdW-DF2, 7 differences between them of over 0.2 eV (0.61 on average) were 25% off, and 100% had the right sign. So rev-vdW-DF2 missed our pass mark (0.2 eV and 25%, with differences under 50% off and 85% right in sign). Trends between faces are barely tested. No measured case had a halogen, a precursor or a large ligand, or was on Mo or a compound.", "In all 26 whole reactions that were checked against tabulated enthalpies (of metal halides, carbonyls and RuO₄), all four methods put the way from the gaseous precursor to the film too far uphill, by a mean 1.6 to 1.9 eV a molecule (47% to 57% of the mean size). Their spread doesn't show this error, and how it's shared among the steps is unknown.", "A random 75 early fragments were searched again, about three times as hard and from another seed. In rev-vdW-DF2 that found a state over 0.1 eV lower (3% of a mean formation energy) in 6 of them, by at most 0.8 eV. The larger ones among them had had about 50 to 65 starts on PET-MAD, where later ones have 112."], "first_starts_that_became_something_else_on_PET-MAD": {"Al(CH3CH(CH2)CH3)I* + I*": 24, "Al(CH3CH(CH2)CH3)* + 2 I*": 9, "AlI2* + CH3CH(CH2)CH3*": 1}, "adsorption_energy_eV": {"reaction": "Al(CH3CH(CH2)CH3)I2(g) → Al(CH3CH(CH2)CH3)I2*", "rev-vdW-DF2": -2.15, "r²SCAN+rVV10": -2.2, "optB88-vdW": -2.17, "RPBE": -0.84, "range": "1.36 eV, 74% of their mean size (0.05 eV without RPBE)", "signs": "agree"}, "formation_energy_eV": {"reaction": "Al(solid) + 4 CH4(g) + 2 HI(g) → Al(CH3CH(CH2)CH3)I2* + 4.5 H2(g)", "rev-vdW-DF2": -1.55, "r²SCAN+rVV10": -1.36, "optB88-vdW": -1.79, "RPBE": 0.4, "range": "2.19 eV, 172% of their mean size (0.43 eV without RPBE)", "signs": "differ, but only by RPBE's"}, "desorption": {"about": "Whole, by detailed balance with an ideal gas, assuming that every collision sticks with no barrier, on 15 sites a nm². It may react sooner. The adsorbate's atoms vibrate harmonically on a rigid slab, with imaginary modes and those under 50 cm⁻¹ raised to that, which understates the entropy of what is loosely bound.", "°C": [200, 300, 400], "rev-vdW-DF2_zero_point_change_on_adsorbing_eV": -0.01, "free_energy_of_adsorption_at_10_Pa_eV": {"rev-vdW-DF2": [-0.73, -0.44, -0.16], "r²SCAN+rVV10": [-0.78, -0.5, -0.21], "optB88-vdW": [-0.74, -0.46, -0.17], "RPBE": [0.58, 0.87, 1.15]}, "log10_rate_constant_per_s": {"rev-vdW-DF2": [-4.1, -0.3, 2.4], "r²SCAN+rVV10": [-4.7, -0.8, 2.0], "optB88-vdW": [-4.3, -0.4, 2.3], "RPBE": [9.9, 11.3, 12.2], "range": [14.6, 12.1, 10.2], "range_without_RPBE": [0.6, 0.5, 0.4]}}, "in_rev-vdW-DF2": {"bonded": "Al to 4 Al and 1 Ti; I to 1 Al (×2)", "bonds_to_the_slab_Å": {"Al1–Ti(s)": [2.75], "Al1–Al(s)": [2.98, 2.98, 2.98, 3.01], "I15–Al(s)": [2.72], "I16–Al(s)": [2.71]}, "own_bonds_Å": {"Al1–C2": 2.0, "C2–C5": 1.54, "C5–C7": 1.53, "C5–C11": 1.53, "Al1–I15": 2.9, "Al1–I16": 3.05}, "bader_charge_e": -1.06, "bader_charges_e": {"Al1": 1.07, "C2": -0.66, "C5": 0.07, "C7": 0.02, "C11": 0.01, "I15": -0.71, "I16": -0.68}, "work_function_eV": {"clean": 4.3, "with_it": 4.58}, "d_band_centre_of_the_bonded_atoms_when_clean_eV": 1.23, "largest_move_of_a_slab_atom_Å": 0.11, "wavenumbers_cm-1": "14 19 29 50 54 66 83 88 98 107 129 153 191 207 241 272 336 371 415 597 629 803 890 929 935 991 1045 1136 1152 1175 1292 1303 1345 1362 1378 1420 1433 1442 1447 2822 2872 2913 2917 2934 2975 2980 2982 2988", "poses_and_their_eV_above_it_on_the_structures_mesh": [["Al to 4 Al and 1 Ti; I to 1 Al (×2)", 0.0], ["Al to 4 Al and 1 Ti; I to 1 Al (×2)", 0.06]], "structure_Å": "Al1 0.00 0.00 1.53; C2 -1.29 -0.49 2.98; H3 -0.79 -0.32 3.95; H4 -1.39 -1.59 2.90; C5 -2.68 0.16 2.97; H6 -3.05 0.20 1.93; C7 -3.70 -0.68 3.76; H8 -4.70 -0.23 3.72; H9 -3.39 -0.76 4.82; H10 -3.77 -1.70 3.36; C11 -2.64 1.59 3.51; H12 -1.94 2.22 2.95; H13 -2.31 1.60 4.56; H14 -3.63 2.06 3.46; I15 1.42 2.16 2.83; I16 1.98 -1.97 2.74; Ti(s) 0.09 0.01 -1.23; Al(s) -1.29 -2.17 -0.06; Al(s) 1.50 2.19 0.11; Al(s) 1.48 -2.15 0.09; Al(s) -1.28 2.17 -0.06"}, "doubts": ["Some of these results are doubtful; see the notes after them."], "notes_on_the_results": {"doubts": ["In DFT 2 of its 5 starts didn't stay whole, and the lowest of those became Al(CH3CH(CH2)CH3)I* + I*, so this minimum may be a high and short-lived one, whose energy is no guide to how strongly the face binds it."]}, "run_times": ["a search for a fragment's poses with the learned potential PET-MAD (100 atoms): 805 s on 16 vCPUs (AMD EPYC).", "relaxations with a learned potential, and not DFT (100 atoms): 25 s on one shared H100.", "rev-vdW-DF2 relaxation of a slab, 6 runs (84 to 100 atoms): 22 to 606 s each on 16 vCPUs (AMD EPYC, Intel Xeon).", "rev-vdW-DF2 single point on a slab, with a search for lower electronic states, 3 runs (84 to 100 atoms): 15 to 281 s each on 16 vCPUs (AMD EPYC).", "r²SCAN+rVV10 single point on a slab, with a search for lower electronic states, 2 runs (84 to 100 atoms): 85 to 132 s each on 16 vCPUs (AMD EPYC).", "optB88-vdW single point on a slab, with a search for lower electronic states, 2 runs (84 to 100 atoms): 29 to 55 s each on 16 vCPUs (AMD EPYC).", "RPBE single point on a slab, with a search for lower electronic states, 2 runs (84 to 100 atoms): 21 to 47 s each on 16 vCPUs (AMD EPYC).", "rev-vdW-DF2 force constants of an adsorbate by finite differences in the DFT code, 3 runs (100 atoms): 423 to 507 s each on 16 vCPUs (AMD EPYC)."]}